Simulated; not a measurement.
{"formula": "C10H15NO2S", "space_group": "P2_1", "property": "orbital make-up of the electronic states", "method": {"name": "r²SCAN+rVV10, with Löwdin's projections of the states", "program": "our DFT code", "known_error": "In our tests on 61 crystals, our DFT code and VASP agreed within 0.05 eV on a centre and 1 point on a share nine times in ten, but another choice of orbitals often changes a share by 10 to 60% of itself, and typically moves a centre by 0.1 eV, or by 0.3 for an early metal's d and 0.7 for a metal's p."}, "notes": ["Our DFT code projects the states on free atoms' orbitals, made orthogonal by Löwdin's method, and our own script averages over energy, so counts and shares are approximate.", "A shell's centre is the mean energy of the middle 80% of its filled states, over all its element's atoms, and its marks are the means around their 10% and 90% points. Its count includes its share of the bonds, so a formally empty shell has one too.", "Energies are from the valence-band top, and states are counted down to −12 eV. A shell may have gaps between its marks, so its centre is a mean and needn't be a level. Weight in a distant band can pull a mark far out, and the centre too.", "The shares of the highest filled and the lowest empty state are means over any states that are degenerate with them. Those within 0.3 eV can differ, since a flatter band nearby can outweigh that state.", "The rest of the states lies in shells that aren't named, such as most elements' outer s, or in no orbital, as between the atoms.", "The remaining notes are on the crystal's structure and ground state.", "In a crystal of molecules, the gap in r²SCAN+rVV10 was typically 35 to 45% narrower than by G₀W₀ in our tests."], "caution": "Some of these results are doubtful; see the notes after them.", "values": {"filled_shells": {"C 2p": {"electrons_per_atom": 2.9, "centre_eV": -4.73, "lower_mark_eV": -8.7, "upper_mark_eV": -1.5}, "H 1s": {"electrons_per_atom": 0.6, "centre_eV": -5.18, "lower_mark_eV": -9.0, "upper_mark_eV": -3.1}, "O 2p": {"electrons_per_atom": 4.7, "centre_eV": -4.09, "lower_mark_eV": -8.3, "upper_mark_eV": -1.3}, "N 2p": {"electrons_per_atom": 4.2, "centre_eV": -3.17, "lower_mark_eV": -8.1, "upper_mark_eV": -1.0}, "S 3p": {"electrons_per_atom": 1.9, "centre_eV": -6.98, "lower_mark_eV": -10.2, "upper_mark_eV": -3.7}}, "shares_within_0.3_eV_of_the_valence_band_top_percent": {"C 2p": 74, "O 2p": 24, "the rest": 1}, "shares_within_0.3_eV_of_the_conduction_band_bottom_percent": {"C 2p": 82, "S 3p": 3, "O 2p": 2, "N 2p": 1, "H 1s": 1, "the rest": 10}, "shares_of_the_highest_filled_state_percent": {"C 2p": 74, "O 2p": 25, "N 2p": 1, "the rest": 1}, "shares_of_the_lowest_empty_state_percent": {"C 2p": 83, "S 3p": 3, "O 2p": 2, "N 2p": 2, "H 1s": 1, "the rest": 9}}, "structure": {"cell": {"a": 6.727, "b": 6.198, "c": 12.265, "beta": 101.33}, "sites": [["C", "2a", 0.1048, 0.0117, 0.3732], ["C", "2a", 0.1234, 0.8367, 0.3042], ["C", "2a", 0.1826, 1, 0.4862], ["C", "2a", 0.2251, 0.6465, 0.3478], ["C", "2a", 0.2574, 0.2785, 0.8487], ["C", "2a", 0.2608, 0.0481, 0.8063], ["C", "2a", 0.2798, 0.8114, 0.5301], ["C", "2a", 0.3006, 0.6376, 0.4625], ["C", "2a", 0.3507, 0.2922, 0.9725], ["C", "2a", 0.3623, 0.4334, 0.7816], ["H", "2a", 0.0325, 0.1576, 0.3364], ["H", "2a", 0.0631, 0.6776, 0.0237], ["H", "2a", 0.1684, 0.1375, 0.5387], ["H", "2a", 0.2063, 0.5187, 0.2064], ["H", "2a", 0.1815, 0.0349, 0.7199], ["H", "2a", 0.1921, 0.9352, 0.8562], ["H", "2a", 0.2876, 0.1715, 0.0211], ["H", "2a", 0.3004, 0.4208, 0.6926], ["H", "2a", 0.3305, 0.4516, 1.0061], ["H", "2a", 0.345, 0.8012, 0.6181], ["H", "2a", 0.3498, 0.6, 0.8079], ["H", "2a", 0.3781, 0.4919, 0.496], ["H", "2a", 0.4187, 0.0018, 0.8098], ["H", "2a", 0.5133, 0.2633, 0.9819], ["H", "2a", 0.5228, 0.3904, 0.7958], ["O", "2a", 0.0022, 0.0914, 0.1327], ["O", "2a", 0.254, 0.4759, 0.2862], ["N", "2a", 0.1288, 0.7025, 0.1054], ["S", "2a", 0.0093, 0.863, 0.1632]], "relaxed_in": "r²SCAN+rVV10", "starting_structure": "a measured one from the Crystallography Open Database"}, "ground_state": {"method": "r²SCAN+rVV10", "program": "our DFT code", "energy_above_hull_meV_per_atom": 183, "magnetic_order": "none"}, "notes_on_the_results": {"notes": ["What a shell has below the lowest energy that is counted, as in the 2s bands of N, O and F, is left out, so its count can be short. That limit may run through a band here, so the marks and centres of S 3p may depend on it.", "The remaining notes are on the crystal's structure and ground state.", "Its volume ends 8% smaller than in the measured structure from which it began. The calculation leaves out thermal and zero-point expansion."]}, "run_times": {"this_property": ["Our DFT code, r²SCAN+rVV10 single point with density of states (58 atoms, 48 k-points, 405-point k-mesh for the density of states): 2.3 min on 16 vCPUs (AMD EPYC)."]}}